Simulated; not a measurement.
{"formula": "NaBaLaCl6", "space_group": "P-31c", "property": "Bader charges", "method": {"name": "r²SCAN+rVV10, with Bader's analysis of the density", "program": "our DFT code", "known_error": "In our tests on over 100 crystals, our DFT code's and VASP's mean charges of an element differed by 0.01 e in the median, and by about 0.3 e at most, in perchlorates, where our DFT code's match a calculation with all the electrons."}, "notes": ["A Bader charge is not an oxidation state: in a salt it's usually smaller, and in an alloy it also counts how the atoms share the space.", "Our own script averages the atoms' charges, and gives any maximum of the density on a bond between two like atoms of a non-metal or metalloid to those atoms.", "The remaining notes are on the crystal's structure and ground state.", "The gap of a halide in r²SCAN+rVV10 is typically 25 to 35% too narrow, by our tests."], "values": {"mean_charges_e": {"Na": 0.88, "Ba": 1.65, "La": 2.13, "Cl": -0.78}, "mean_basin_volumes_Å3": {"Na": 9.0, "Ba": 28.3, "La": 20.8, "Cl": 37.4}}, "structure": {"cell": {"a": 7.142, "c": 13.08}, "sites": [["Na", "2c", "1/3", "2/3", 0.25], ["Ba", "2b", 0, 0, 0], ["La", "2d", "2/3", "1/3", 0.25], ["Cl", "12i", -0.0025, 0.3549, 0.6312]], "relaxed_in": "r²SCAN+rVV10", "starting_structure": "a calculated one from the Alexandria database"}, "ground_state": {"method": "r²SCAN+rVV10", "program": "our DFT code", "energy_above_hull_meV_per_atom": 106, "magnetic_order": "none"}, "notes_on_the_results": {"notes": ["The basins leave out 2% of the cell, where the density is under 0.001 electrons per bohr³."]}, "run_times": {"this_property": ["Our DFT code, r²SCAN+rVV10 single point with Bader charges (18 atoms, 75 k-points): 20 s on 16 vCPUs (Intel Xeon)."]}}